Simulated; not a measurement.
{"material": "amorphous Si₆₈H₁₈N₁₄ at 2.015 g/cm³", "family": "covalent amorphous films", "design": {"base": "Si", "second": "H", "second_percent": 18, "third": "N", "third_percent": 14, "fourth": null, "fourth_percent": 0, "packing": 85}, "nominal_atomic_percent": {"H": 18.0, "N": 14.0, "Si": 68.0}, "method": "One cell of this glass, which learned potentials quenched from the melt and DFT then relaxed. One cell's values scatter about the glass's. Springs hindered gas molecules from forming while it was hot, and where there is Si they also hinder any O from bonding to C or H. The density is an input. So fast a quench leaves far more dangling bonds than a real film has, and the composition may really crystallise or unmix. VASP then calculated the cells in r²SCAN+rVV10 at one k-point, without spin. A cell counts as relaxed if no force is over 0.15 eV/Å. A learned potential proposes how the ions follow a strain or a field, and directions in which it slides are pinned. That can leave one cell's modulus a fifth too high. The moduli are Voigt's averages, an upper bound. Neighbours are counted within 0.4 Å of the sum of their covalent radii but not across four-membered rings, and their means are over the atoms other than hydrogen. The mean bond length averages each kind of bond's median, and leaves out bonds to hydrogen. The formation energy is from the elements' crystals and molecules, whose runs had their own cutoff and k-meshes, with no correction. The electrons' responses are plain r²SCAN's. The spectrum is of independent electrons on a finer mesh, with the empty bands raised by HSE06's shift. The index is at 633 nm, from ε∞ in a finite field, with that spectrum's dispersion. A defect's absorption can pull a cell's index below √ε∞.", "check_against_measurements": {"summary": "Against measurements on deposited films, at their measured densities, this method's mean error, and its root-mean-square error in a change, were: Young's modulus 15% high and 31% (9 cases, and 4 with no value); index 31% high and 76% (10 cases, and 7 with no value); dielectric constant κ 4% low and 23% (13 cases, and 1 with no value). Over amorphous materials of all sorts, they were 1% high and 2% for 50 bond lengths, and 1% high and 13% for 53 coordination numbers. The index did no better than predicting no change. No formation energy or thermal conductivity was compared.", "properties": {"Young's modulus": {"bar": "missed, with an error in a change of 31%, against a bar of 22% and 143% for predicting no change", "least_change_taken_as_resolved": "37%"}, "dielectric constant κ": {"bar": "missed, with an error in a change of 23%, against a bar of 15% and 40% for predicting no change", "least_change_taken_as_resolved": "27%"}, "mean bond length": {"bar": "missed, with an error in a change of 2.7% among films, against a bar of 2% and 22% for predicting no change", "least_change_taken_as_resolved": "4%"}, "mean coordination number": {"bar": "missed, with an error in a change of 13% (15% among films), against a bar of 10% and 69% for predicting no change", "least_change_taken_as_resolved": "17%"}}, "failed": {"refractive index": "an error in a change of 76%, against a bar of 3.5% and 18% for predicting no change"}}, "atoms_in_the_cell": {"H": 21, "N": 15, "Si": 77}, "density_g_per_cm3": 2.015, "youngs_modulus_gpa": 83.349, "mean_coordination": 3.826, "mean_bond_length_angstrom": 2.217, "formation_energy_ev_per_atom": -0.03, "pressure_gpa": -2.577, "static_dielectric_constant": 10.404, "refractive_index": 3.346, "bulk_modulus_gpa": 50.412, "shear_modulus_gpa": 34.035, "electronic_dielectric_constant": 8.655, "hse06_gap_between_levels_at_gamma_ev": 1.009, "failures": [], "structure_from_the_learned_potential": {"cubic_cell_side_angstrom": 12.542, "positions_angstrom": {"H": [[2.618, 1.352, 5.39], [9.407, 10.751, 6.637], [6.597, 8.154, 6.591], [10.117, 4.911, 6.79], [12.094, 4.307, 7.087], [0.975, 1.516, 7.855], [3.996, 10.196, 5.387], [4.444, 8.156, 7.025], [5.746, 0.786, 4.025], [0.469, 11.197, 5.525], [11.347, 2.442, 8.116], [1.265, 11.621, 7.603], [2.669, 7.871, 8.283], [7.462, 10.386, 5.416], [9.626, 0.443, 7.475], [0.02, 0.673, 5.758], [4.501, 3.361, 6.449], [7.276, 0.644, 7.089], [6.585, 9.856, 8.334], [6.788, 6.899, 8.452], [7.372, 4.792, 3.843]], "N": [[1.155, 9.156, 6.826], [7.916, 6.02, 6.328], [7.579, 7.99, 4.277], [6.483, 6.008, 12.087], [2.494, 6.796, 5.93], [3.314, 4.755, 4.156], [11.788, 6.435, 10.796], [9.307, 6.846, 12.196], [0.54, 6.482, 8.082], [7.606, 6.44, 1.948], [2.105, 4.319, 6.848], [0.743, 3.763, 9.282], [4.45, 5.66, 7.727], [5.23, 6.588, 5.116], [1.194, 0.624, 3.354]], "Si": [[12.523, 7.269, 12.238], [3.148, 5.121, 12.031], [3.103, 0.67, 10.102], [1.648, 7.562, 7.255], [8.023, 10.432, 2.272], [4.869, 6.729, 12.251], [0.898, 4.278, 2.065], [12.022, 7.308, 9.268], [0.335, 9.546, 9.823], [3.435, 9.444, 2.275], [11.012, 11.914, 3.037], [1.853, 3.683, 10.661], [2.844, 3.469, 2.996], [8.92, 0.038, 2.08], [8.308, 6.519, 7.962], [4.803, 8.143, 10.392], [11.844, 0.651, 10.499], [0.534, 12.308, 1.96], [3.704, 11.029, 9.421], [11.179, 11.069, 9.474], [4.672, 10.318, 4.06], [6.952, 9.369, 0.453], [0.341, 3.134, 0.058], [10.145, 5.551, 3.674], [6.494, 1.441, 12.432], [9.731, 9.581, 10.567], [2.718, 1.282, 3.898], [10.24, 5.644, 11.273], [8.536, 1.424, 7.257], [8.975, 2.608, 5.231], [0.728, 4.743, 7.852], [9.119, 4.902, 5.676], [7.004, 9.67, 4.191], [0.76, 0.858, 12.46], [4.656, 0.041, 3.326], [8.741, 4.898, 9.585], [9.925, 8.202, 8.545], [7.69, 6.976, 0.312], [6.301, 2.996, 1.625], [11.822, 9.675, 3.373], [7.751, 10.664, 11.219], [6.641, 5.114, 2.568], [1.161, 10.046, 1.822], [2.054, 5.205, 5.31], [6.081, 2.732, 10.461], [1.682, 6.173, 0.996], [6.624, 5.015, 10.662], [3.153, 1.147, 12.406], [0.073, 2.159, 8.849], [3.719, 4.048, 7.502], [4.861, 12.526, 0.937], [1.095, 9.316, 12.022], [1.741, 10.302, 8.106], [4.155, 6.84, 6.444], [10.583, 10.142, 7.317], [3.948, 3.255, 0.907], [9.789, 1.751, 11.085], [4.608, 5.859, 3.632], [4.73, 10.23, 0.484], [8.3, 2.578, 9.342], [3.684, 7.172, 1.843], [8.47, 0.218, 12.263], [12.426, 9.868, 5.806], [5.972, 10.125, 9.673], [11.162, 2.849, 4.164], [5.335, 6.265, 9.082], [9.885, 3.562, 2.28], [6.834, 7.135, 5.549], [8.094, 2.123, 3.013], [10.571, 3.575, 12.479], [9.877, 9.012, 2.171], [12.415, 4.856, 4.09], [10.365, 8.239, 0.001], [3.833, 2.765, 9.521], [3.271, 9.67, 11.264], [8.644, 7.286, 3.078], [12.275, 0.844, 4.312]]}}, "structure_relaxed_by_dft": {"cubic_cell_side_angstrom": 12.542, "positions_angstrom": {"H": [[2.655, 1.327, 5.394], [9.395, 10.795, 6.702], [6.577, 8.135, 6.599], [10.113, 4.854, 6.795], [12.112, 4.303, 7.089], [0.633, 1.618, 7.716], [3.997, 10.217, 5.355], [4.458, 8.191, 7.02], [5.725, 0.812, 3.925], [0.508, 11.201, 5.497], [11.138, 2.684, 8.375], [1.239, 11.614, 7.61], [2.697, 7.88, 8.288], [7.425, 10.387, 5.406], [9.926, 0.596, 7.496], [12.513, 0.663, 5.798], [4.522, 3.385, 6.436], [7.563, 0.379, 7.189], [6.735, 9.807, 8.309], [6.815, 6.997, 8.471], [7.395, 4.775, 3.832]], "N": [[1.143, 9.16, 6.842], [7.917, 6.019, 6.355], [7.58, 7.985, 4.277], [6.503, 5.972, 12.082], [2.497, 6.807, 5.928], [3.307, 4.752, 4.144], [11.779, 6.445, 10.81], [9.304, 6.87, 12.171], [0.559, 6.49, 8.104], [7.609, 6.445, 1.942], [2.122, 4.341, 6.849], [0.768, 3.776, 9.296], [4.466, 5.679, 7.738], [5.227, 6.576, 5.113], [1.163, 0.606, 3.388]], "Si": [[12.535, 7.272, 12.254], [3.104, 5.125, 12.06], [2.874, 0.607, 9.928], [1.659, 7.574, 7.264], [8.027, 10.394, 2.246], [4.874, 6.689, 12.242], [0.877, 4.266, 2.093], [12.033, 7.314, 9.282], [0.373, 9.547, 9.836], [3.435, 9.437, 2.246], [10.98, 11.918, 3.064], [1.896, 3.686, 10.658], [2.825, 3.445, 2.998], [8.886, 0.018, 2.091], [8.305, 6.522, 7.986], [4.859, 8.153, 10.411], [11.879, 0.684, 10.523], [0.494, 12.32, 1.979], [3.795, 11.059, 9.35], [11.224, 11.098, 9.492], [4.678, 10.316, 4.026], [6.95, 9.339, 0.426], [0.34, 3.177, 0.054], [10.108, 5.532, 3.707], [6.477, 1.419, 12.411], [9.768, 9.598, 10.579], [2.699, 1.256, 3.899], [10.225, 5.644, 11.265], [8.673, 1.371, 7.293], [8.909, 2.574, 5.246], [0.747, 4.747, 7.861], [9.091, 4.859, 5.697], [6.999, 9.667, 4.17], [0.719, 0.9, 12.519], [4.629, 0.033, 3.263], [8.747, 4.875, 9.575], [9.939, 8.226, 8.564], [7.692, 6.974, 0.302], [6.295, 3.04, 1.549], [11.827, 9.682, 3.373], [7.762, 10.65, 11.207], [6.655, 5.115, 2.561], [1.162, 10.075, 1.802], [2.058, 5.217, 5.306], [6.074, 2.695, 10.423], [1.653, 6.171, 1.041], [6.646, 4.967, 10.662], [3.085, 1.117, 12.287], [12.483, 2.247, 8.871], [3.734, 4.041, 7.514], [4.802, 12.53, 0.87], [1.155, 9.289, 12.013], [1.776, 10.313, 8.11], [4.159, 6.868, 6.446], [10.597, 10.19, 7.34], [3.902, 3.219, 0.895], [9.784, 1.734, 11.124], [4.615, 5.839, 3.63], [4.738, 10.218, 0.459], [8.313, 2.551, 9.352], [3.687, 7.161, 1.823], [8.454, 0.2, 12.272], [12.436, 9.889, 5.808], [6.04, 10.097, 9.607], [11.11, 2.827, 4.189], [5.343, 6.26, 9.094], [9.856, 3.55, 2.291], [6.834, 7.122, 5.549], [8.046, 2.109, 3.008], [10.552, 3.59, 12.49], [9.899, 8.997, 2.168], [12.375, 4.837, 4.111], [10.377, 8.256, 12.541], [3.815, 2.671, 9.512], [3.313, 9.679, 11.192], [8.65, 7.275, 3.081], [12.241, 0.836, 4.347]]}}, "run_times": ["melt and quenches on learned NEPs in LAMMPS, and an anneal on PET-MAD-S 1.6, 6 runs (112 to 113 atoms): 3,618 to 4,423 s each on 4 vCPUs (AMD EPYC).", "r²SCAN+rVV10 relaxation in VASP, 6 runs (112 to 113 atoms): 311 to 954 s each on 16 vCPUs (AMD EPYC, Intel Xeon).", "r²SCAN response to a field in VASP, 4 runs (112 to 113 atoms): 1,121 to 1,400 s each on 16 vCPUs (AMD EPYC, Intel Xeon).", "r²SCAN+rVV10 force constants in VASP, 4 runs (112 to 113 atoms): 525 to 654 s each on 16 vCPUs (AMD EPYC, Intel Xeon).", "r²SCAN+rVV10 elastic constants in VASP, 6 runs (112 to 113 atoms): 824 to 1,446 s each on 16 vCPUs (AMD EPYC, Intel Xeon).", "HSE06 levels in VASP, 4 runs (112 to 113 atoms): 91 to 118 s each on 16 vCPUs (AMD EPYC, Intel Xeon).", "r²SCAN optical spectrum in VASP, 4 runs (112 to 113 atoms): 460 to 620 s each on 16 vCPUs (AMD EPYC, Intel Xeon).", "r²SCAN response to a field in VASP (again, by damped steps, as the Born charges had missed their sum rule) (112 atoms): 2,930 s on 16 vCPUs (AMD EPYC)."]}